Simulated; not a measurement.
{"formula": "Cs2SrCl4", "space_group": "Pbam", "property": "orbital make-up of the electronic states", "method": {"name": "r²SCAN+rVV10, with Löwdin's projections of the states", "program": "our DFT code", "known_error": "In our tests on 61 crystals, our DFT code and VASP agreed within 0.05 eV on a centre and 1 point on a share nine times in ten, but another choice of orbitals often changes a share by 10 to 60% of itself, and typically moves a centre by 0.1 eV, or by 0.3 for an early metal's d and 0.7 for a metal's p."}, "notes": ["Our DFT code projects the states on free atoms' orbitals, made orthogonal by Löwdin's method, and our own script averages over energy, so counts and shares are approximate.", "A shell's centre is the mean energy of the middle 80% of its filled states, over all its element's atoms, and its marks are the means around their 10% and 90% points. Its count includes its share of the bonds, so a formally empty shell has one too.", "Energies are from the valence-band top, and states are counted down to −17 eV. A shell may have gaps between its marks, so its centre is a mean and needn't be a level. Weight in a distant band can pull a mark far out, and the centre too.", "The shares of the highest filled and the lowest empty state are means over any states that are degenerate with them. Those within 0.3 eV can differ, since a flatter band nearby can outweigh that state.", "The empty d shell of Sr is projected on for the shares, and not for the counts.", "The empty d shell of Cs isn't projected on, so the other atoms' shares take in part of that weight.", "The d shell of Sr is wide enough to take in part of the neighbours' states, so its weight in the filled states can be too high.", "These states are calculated without spin–orbit coupling, which would split Cs 5p.", "The remaining notes are on the crystal's structure and ground state.", "The gap of a halide in r²SCAN+rVV10 is typically 25 to 35% too narrow, by our tests."], "caution": "Some of these results are doubtful; see the notes after them.", "structure": {"cell": {"a": 8.53, "b": 13.259, "c": 4.567}, "sites": [["Cs", "4g", 0.07, 0.325, 0], ["Sr", "2b", 0, 0, 0.5], ["Cl", "4g", 0.2029, 0.0549, 0], ["Cl", "4h", 0.1395, 0.8058, 0.5]], "relaxed_in": "r²SCAN+rVV10", "starting_structure": "a calculated one from the Alexandria database"}, "values": {"filled_shells": {"Cs 5p": {"electrons_per_atom": 6.0, "centre_eV": -5.7, "lower_mark_eV": -5.9, "upper_mark_eV": -5.4}, "Cl 3p": {"electrons_per_atom": 5.8, "centre_eV": -0.57, "lower_mark_eV": -1.1, "upper_mark_eV": -0.1}}, "shares_within_0.3_eV_of_the_valence_band_top_percent": {"Cl 3p": 96, "Sr 4d": 1, "the rest": 3}, "shares_within_0.3_eV_of_the_conduction_band_bottom_percent": {"Sr 4d": 11, "Cl 3p": 2, "the rest": 87}, "shares_of_the_highest_filled_state_percent": {"Cl 3p": 99, "the rest": 1}, "shares_of_the_lowest_empty_state_percent": {"Sr 4d": 10, "Cl 3p": 1, "the rest": 90}}, "ground_state": {"method": "r²SCAN+rVV10", "program": "our DFT code", "energy_above_hull_meV_per_atom": 33, "magnetic_order": "none"}, "notes_on_the_results": {"notes": ["The highest energy at which Cs 5p holds most of the states is −5.48 eV, and the next band begins 3.95 eV above that.", "The rest of the states lies in shells that aren't named, such as most elements' outer s, or in no orbital, as between the atoms. At the conduction-band bottom it is so large that the named shells are a poor description. Most metals' empty p shells aren't projected on, so their neighbours' counts and shares take in part of that weight."]}, "run_times": {"this_property": ["Our DFT code, r²SCAN+rVV10 single point with density of states, 2 runs (14 atoms, 54 k-points, 420-point k-mesh for the density of states): 45 to 54 s each on 16 vCPUs (Intel Xeon).", "Of these, the runs added for the analysis of the shells (methods run: r²SCAN+rVV10) used 14 vCPU-minutes.", "Of these, the runs added for the analysis of the band edges (methods run: r²SCAN+rVV10) used 12 vCPU-minutes.", "A calculation may also rest on runs that weren't added for it."]}}